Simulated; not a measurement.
{"formula": "WFeNi14", "space_group": "P4/mmm", "property": "Bader charges", "method": {"name": "r²SCAN, with Bader's analysis of the density", "program": "our DFT code", "known_error": "In our tests on over 100 crystals, our DFT code's and VASP's mean charges of an element differed by 0.01 e in the median, and by about 0.3 e at most, in perchlorates, where our DFT code's match a calculation with all the electrons."}, "notes": ["Sites are numbered by element in the order of the structure's list, and are given only where an element's atoms differ by 0.05 e or more.", "A Bader charge is not an oxidation state: in a salt it's usually smaller, and in an alloy it also counts how the atoms share the space.", "Our own script averages the atoms' charges, and gives any maximum of the density on a bond between two like atoms of a non-metal or metalloid to those atoms.", "Electrons between the atoms, as in an electride, count as an atom's unless the density has a maximum there.", "The values leave out spin–orbit coupling.", "The remaining notes are on the crystal's structure and ground state.", "r²SCAN puts the magnetic metals Cr, Fe and Co too low in energy beside many of their compounds, so one that has been made can seem unstable, most of all where that element is among its competing phases.", "r²SCAN can give a metal moments that are too large, or that the real one lacks, and can choose the wrong order."], "structure": {"cell": {"a": 4.99, "c": 7.007}, "sites": [["W", "1a", 0, 0, 0], ["Fe", "1c", 0.5, 0.5, 0], ["Ni", "1b", 0, 0, 0.5], ["Ni", "1d", 0.5, 0.5, 0.5], ["Ni", "2e", 0, 0.5, 0.5], ["Ni", "2f", 0, 0.5, 0], ["Ni", "8r", 0.2513, 0.2513, 0.253]], "relaxed_in": "r²SCAN", "starting_structure": "a calculated one from the Alexandria database"}, "values": {"mean_charges_e": {"W": 0.8, "Fe": 0.61, "Ni": -0.1}, "charges_of_unlike_sites_e": {"Ni1": 0.06, "Ni2": -0.03, "Ni3": -0.02, "Ni4": -0.22, "Ni5": -0.12}, "mean_basin_volumes_Å3": {"W": 13.2, "Fe": 9.9, "Ni": 10.8}}, "ground_state": {"method": "r²SCAN", "program": "our DFT code", "energy_above_hull_meV_per_atom": 43, "magnetic_order": "ferromagnetic"}, "run_times": {"this_property": ["Our DFT code, r²SCAN single point with Bader charges (16 atoms, 1,210 k-points, spin-polarised): 2.2 min on 16 vCPUs (Intel Xeon)."]}}